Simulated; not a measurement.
{"layers_of": "dmbd", "formula": "C6H10", "series": "Only the coverage changes.", "abbreviations": {"dmbd": "2,3-dimethylbutadiene, C6H10"}, "face": "Ru(10-15)", "about": "Part of a network of reactions for the thermal atomic layer deposition of Ru on itself. The slab was cut from the crystal at rev-vdW-DF2's lattice (a = 2.711, c = 4.276 Å), and is 7.2 Å thick, with its lowest 50% of atoms held. It has narrow (0001) terraces, between steps of both close-packed sorts. In rev-vdW-DF2's tests of this slab with Cl, CO and an adatom, a finer k-mesh than the energies' moved an energy of adsorption by up to 0.01 eV (0.6%), a wider cell (where the site was the same) by 0.01 eV (0.6%), and more held layers by 0.13 eV (7.0%), where the percentages are of those energies' mean size.", "method": "Plane-wave PAW DFT in our DFT code. rev-vdW-DF2 made the structures and vibrations, from starts that learned potentials proposed, and r²SCAN+rVV10, optB88-vdW and RPBE are single points on those structures. optB88-vdW is close kin to rev-vdW-DF2, so their agreement shows little. RPBE has no dispersion, so it binds large fragments too weakly, to the slab and to each other. A star marks what is adsorbed. Energies are electronic, with no zero-point energy unless they say so. PET-MAD ran with D3 dispersion. The slab is Ru100, with its lowest 50 atoms held, in a cell of 1.69 nm² by 25 Å, with a dipole correction. Its k-mesh is 2×2 shifted for structures and 2×2 shifted for energies, which are extrapolated from a Gaussian smearing of 0.2 eV. Each energy had a search for lower electronic states. rev-vdW-DF2's also tested for a magnet, and the other methods have spin only where it found one. Each layer is the lowest that was found with every copy whole and touching the slab, and with no atom of the slab over about 1.8 Å from its site. It has to repeat with the cell, so an order that doesn't fit is missed. Copies may not come within bonding distance, of about 1.25 single bonds, except by metal, Si or B atoms, or as bare P. Nothing here tests a layer against breaking up, or against a compound of the film. The cell holds only a few copies, and some counts can't pack evenly in it. So where the binding jumps, and by how much, depends on the cell as well as on the ligand. ", "known_errors": ["Against 9 binding energies of H, O and small molecules on Ru, Rh and Ir, derived from measurements, the mean absolute error was 0.33 eV (29% of the mean size) in rev-vdW-DF2, 0.49 (43%) in r²SCAN+rVV10, 0.33 (29%) in optB88-vdW and 0.29 (25%) in RPBE. In rev-vdW-DF2, all of them were too strong. RPBE's error is mostly that of NH₃ and two alkanes, which it binds too weakly or not at all. In rev-vdW-DF2, 7 differences between them of over 0.2 eV (0.61 on average) were 25% off, and 100% had the right sign. So rev-vdW-DF2 missed our pass mark (0.2 eV and 25%, with differences under 50% off and 85% right in sign). Trends between faces are barely tested. No measured case had a halogen, a precursor or a large ligand, or was on Mo or a compound.", "Against the 7 densest layers seen in vacuum on Ru and Rh, the mean absolute error was 0.10 of a layer (17% of the mean size) in rev-vdW-DF2, 0.14 (23%) in r²SCAN+rVV10, 0.10 (17%) in optB88-vdW and 0.08 (14%) in RPBE. Ours end where one more molecule binds by under 30 kT, partly at assumed temperatures, and Cl's and Br's were 56% and 31% too dense in rev-vdW-DF2, though slow sticking may limit the measured ones. Against 2 measured falls of binding with coverage on Ru, the mean absolute error was 0.18 eV (41% of the mean size) in rev-vdW-DF2, 0.15 (34%) in r²SCAN+rVV10, 0.18 (40%) in optB88-vdW and 0.07 (16%) in RPBE. So rev-vdW-DF2 met our pass mark (20% in the layers, and 0.2 eV and 50% in the falls). No measured case was of a large ligand, or on Mo or a compound.", "For 42 random fragments and faces, a search twice as long from another seed differed by 0.010 eV a copy on average over 216 counts (4% of their mean change with coverage), and 0.24 at worst, where no atom of the slab had moved by over 0.8 Å. Where one had, it was 0.037 eV a copy on average over 69 counts (11% of their mean change with coverage), and 0.23 at worst.", "In 54 random cases with no spin in the narrower cells, VASP's r²SCAN+rVV10 gave the changes in a copy's mean energy with coverage within 0.011 eV of this program's on average (2.4% of their mean size), and 0.05 eV at worst."], "search": "At each count the learned potential PET-MAD began 64 to 96 relaxations, of ordered and random arrangements and of changes to the lowest. Another learned potential also ranked the lowest, with short anneals. DFT relaxed up to 5 of each count, and a lower one may exist.", "reaction": "dmbd(g) → dmbd*", "how_to_read": "A further copy's energy is the mean for those added since the row before. Structures have z from the clean slab's highest atom, and leave out H. Distances between copies leave out H.", "clean_face_in_rev-vdW-DF2": {"sides_Å": [[14.21, 0.0], [-6.46, 11.91]], "repeats_of_its_smallest_cell": 5, "work_function_eV": 4.87, "highest_atoms_Å": "Ru 11.88 3.36 -2.30; Ru 13.17 0.98 -2.30; Ru 8.00 10.51 -2.30; Ru 9.29 8.12 -2.30; Ru 10.59 5.74 -2.30; Ru -1.70 11.42 -1.58; Ru -0.40 9.03 -1.58; Ru 0.89 6.65 -1.58; Ru 2.18 4.27 -1.59; Ru 3.47 1.89 -1.58; Ru 10.59 1.12 -1.50; Ru 5.42 10.65 -1.49; Ru 6.71 8.26 -1.49; Ru 8.00 5.88 -1.50; Ru 9.29 3.50 -1.49; Ru -3.00 9.17 -0.91; Ru -1.71 6.79 -0.91; Ru -0.42 4.40 -0.91; Ru 0.88 2.02 -0.91; Ru -4.29 11.55 -0.91; Ru 7.97 1.24 -0.76; Ru 2.80 10.77 -0.77; Ru 4.09 8.39 -0.77; Ru 5.38 6.01 -0.77; Ru 6.68 3.62 -0.77; Ru 12.59 2.20 -0.15; Ru 7.42 11.73 -0.15; Ru 8.71 9.35 -0.15; Ru 10.01 6.97 -0.15; Ru 11.30 4.59 -0.15; Ru 0.31 10.96 0.00; Ru 1.61 8.58 0.00; Ru 2.90 6.20 0.00; Ru 4.19 3.81 0.00; Ru 5.48 1.43 0.00"}, "layers": [{"copies": 1, "per_nm²": 0.6, "each_further_copy_eV": {"rev-vdW-DF2": -3.16, "r²SCAN+rVV10": -3.58, "optB88-vdW": -3.09, "RPBE": -1.66, "range": "1.92 eV, 67% of their mean size (0.49 eV without RPBE)", "signs": "agree"}, "in_rev-vdW-DF2": {"copies_by_their_bonds": {"C to 1 Ru (×3); C to 2 Ru": 1}, "bonds_to_the_slab_Å": {"C–Ru": "2.13 to 2.48"}, "mean_bader_charge_e": -0.36, "work_function_eV": 4.46, "largest_move_of_a_slab_atom_Å": 0.07, "structure_Å": "C 8.68 9.47 2.05; C 7.55 10.36 1.95; C 6.19 9.73 2.17; C 7.69 11.81 2.01; C 6.52 12.65 1.77; C 8.96 12.45 2.52"}}, {"copies": 2, "per_nm²": 1.2, "each_further_copy_eV": {"rev-vdW-DF2": -2.98, "r²SCAN+rVV10": -3.36, "optB88-vdW": -2.91, "RPBE": -1.39, "range": "1.97 eV, 74% of their mean size (0.45 eV without RPBE)", "signs": "agree"}, "mean_of_all_copies_eV": {"rev-vdW-DF2": -3.07, "r²SCAN+rVV10": -3.47, "optB88-vdW": -3.0, "RPBE": -1.52}, "in_rev-vdW-DF2": {"copies_by_their_bonds": {"C to 1 Ru (×3); C to 2 Ru": 1, "C to 1 Ru (×2); C to 2 Ru (×2)": 1}, "bonds_to_the_slab_Å": {"C–Ru": "2.12 to 2.54"}, "to_the_nearest_other_copy_Å": "4.44", "mean_bader_charge_e": -0.41, "work_function_eV": 4.11, "largest_move_of_a_slab_atom_Å": 0.07, "structure_Å": "C 7.45 11.62 2.05; C 7.60 10.19 1.94; C 6.34 9.37 2.14; C 8.90 9.54 2.01; C 8.99 8.11 1.77; C 10.12 10.28 2.53; C 4.66 2.63 1.90; C 4.62 4.07 2.10; C 5.88 4.80 2.49; C 3.33 4.75 2.10; C 3.23 6.20 2.18; C 2.06 3.98 2.43"}}, {"copies": 3, "per_nm²": 1.8, "each_further_copy_eV": {"rev-vdW-DF2": -2.74, "r²SCAN+rVV10": -3.12, "optB88-vdW": -2.74, "RPBE": -0.89, "range": "2.23 eV, 94% of their mean size (0.38 eV without RPBE)", "signs": "agree"}, "mean_of_all_copies_eV": {"rev-vdW-DF2": -2.96, "r²SCAN+rVV10": -3.35, "optB88-vdW": -2.91, "RPBE": -1.31}, "in_rev-vdW-DF2": {"copies_by_their_bonds": {"C to 1 Ru (×2); C to 2 Ru (×2)": 1, "C to 1 Ru (×4)": 1, "C to 1 Ru (×3); C to 2 Ru": 1}, "bonds_to_the_slab_Å": {"C–Ru": "2.13 to 2.50"}, "to_the_nearest_other_copy_Å": "3.21 to 3.66", "mean_bader_charge_e": -0.4, "work_function_eV": 3.95, "largest_move_of_a_slab_atom_Å": 0.09, "structure_Å": "C 0.84 9.54 1.91; C 2.04 8.74 2.11; C 3.32 9.43 2.53; C 1.95 7.29 2.10; C 3.13 6.45 2.18; C 0.64 6.60 2.43; C 13.44 2.23 1.94; C 12.01 2.14 2.01; C 11.36 0.85 2.44; C 11.19 3.35 1.98; C 11.78 4.65 2.04; C 9.72 3.20 2.28; C 9.67 7.07 2.02; C 8.63 8.06 1.92; C 7.21 7.54 2.09; C 8.92 9.47 2.03; C 7.83 10.41 1.79; C 10.22 9.99 2.58"}}, {"copies": 4, "per_nm²": 2.4, "each_further_copy_eV": {"rev-vdW-DF2": -2.21, "r²SCAN+rVV10": -2.54, "optB88-vdW": -2.2, "RPBE": -0.31, "range": "2.23 eV, 123% of their mean size (0.34 eV without RPBE)", "signs": "agree"}, "mean_of_all_copies_eV": {"rev-vdW-DF2": -2.77, "r²SCAN+rVV10": -3.15, "optB88-vdW": -2.74, "RPBE": -1.06}, "in_rev-vdW-DF2": {"copies_by_their_bonds": {"C to 1 Ru (×4)": 2, "C to 1 Ru (×3); C to 2 Ru": 2}, "bonds_to_the_slab_Å": {"C–Ru": "2.13 to 2.46"}, "to_the_nearest_other_copy_Å": "3.16 to 3.20", "mean_bader_charge_e": -0.41, "work_function_eV": 3.76, "largest_move_of_a_slab_atom_Å": 0.11, "structure_Å": "C 13.44 1.78 1.95; C 12.03 2.04 1.96; C 11.07 0.93 2.30; C 11.56 3.43 2.01; C 10.22 3.75 1.66; C 12.32 4.40 2.89; C 7.99 10.36 1.86; C 8.11 8.92 1.91; C 6.85 8.13 2.12; C 9.42 8.30 2.02; C 9.55 6.87 1.99; C 10.59 9.07 2.59; C 0.46 8.88 1.95; C 1.82 8.52 2.18; C 2.77 9.51 2.81; C 2.20 7.11 2.08; C 3.58 6.72 2.06; C 1.19 6.04 2.48; C 6.02 0.26 1.96; C 5.83 1.69 2.15; C 6.99 2.54 2.61; C 4.49 2.22 2.07; C 4.26 3.64 2.19; C 3.29 1.33 2.31"}}, {"copies": 5, "per_nm²": 3.0, "each_further_copy_eV": {"rev-vdW-DF2": 0.36, "r²SCAN+rVV10": 0.1, "optB88-vdW": 0.69, "RPBE": 2.56, "range": "2.46 eV, 265% of their mean size (0.59 eV without RPBE)", "signs": "agree"}, "mean_of_all_copies_eV": {"rev-vdW-DF2": -2.14, "r²SCAN+rVV10": -2.5, "optB88-vdW": -2.05, "RPBE": -0.34}, "in_rev-vdW-DF2": {"copies_by_their_bonds": {"C to 1 Ru (×2); C to 2 Ru (×2)": 1, "C to 1 Ru (×2); C to 2 Ru (×2); H to 1 Ru": 1, "C to 1 Ru (×2); C to 2 Ru; C to 3 Ru": 1, "C to 1 Ru (×2)": 1, "C to 1 Ru (×3); C to 3 Ru": 1}, "bonds_to_the_slab_Å": {"C–Ru": "2.12 to 2.49", "H–Ru": "1.90"}, "to_the_nearest_other_copy_Å": "3.34 to 3.50", "mean_bader_charge_e": -0.52, "work_function_eV": 3.34, "largest_move_of_a_slab_atom_Å": 0.15, "structure_Å": "C 12.13 0.63 1.45; C 12.50 1.85 2.14; C 11.50 2.47 3.09; C 13.81 2.36 1.92; C 14.86 1.53 1.31; C 14.32 3.60 2.61; C 9.55 5.22 1.29; C 9.93 6.30 2.17; C 9.00 6.70 3.28; C 11.22 6.86 2.01; C 12.27 6.13 1.27; C 11.69 7.98 2.89; C 6.01 3.09 1.50; C 5.59 1.82 2.10; C 4.33 1.86 2.94; C 6.36 0.61 2.06; C 7.71 0.49 1.51; C 5.88 -0.55 2.92; C 7.44 9.11 1.57; C 7.90 9.83 2.79; C 6.96 9.78 3.96; C 9.09 10.46 2.75; C 9.86 10.41 1.45; C 9.71 11.18 3.92; C 4.53 7.20 1.24; C 3.39 6.78 2.04; C 3.58 5.78 3.16; C 2.27 7.72 2.16; C 2.41 9.14 2.00; C 1.09 7.27 3.01"}}], "denser_layers": "The search stopped once further copies bound over 3.5 eV more weakly than a lone one on PET-MAD. The last rows may lie past any real saturation.", "whether_the_methods_agree_on_further_copies": {"margin_eV": 0.05, "on_each_member's_sign": {"agree": 5, "disagree": 0}, "on_each_pair's_order": {"agree": 10, "disagree": 0}}, "run_times": ["a search for a fragment's layers with the learned potential PET-MAD (180 atoms): 2,942 s on 16 vCPUs (AMD EPYC).", "anneals by molecular dynamics, and relaxations with a learned potential, and not DFT, 5 runs (116 to 180 atoms): 87 to 115 s each on one shared H100.", "relaxations with a learned potential, and not DFT, 5 runs (116 to 180 atoms): 2 to 3 s each on one shared H100.", "rev-vdW-DF2 relaxation of a slab in our DFT code, 23 runs (100 to 180 atoms): 60 to 1,561 s each on 16 vCPUs (AMD EPYC, Intel Xeon).", "rev-vdW-DF2 single point on a slab in our DFT code, with a search for lower electronic states, 7 runs (100 to 180 atoms): 44 to 1,089 s each on 16 vCPUs (AMD EPYC).", "r²SCAN+rVV10 single point on a slab in our DFT code, with a search for lower electronic states, 6 runs (100 to 180 atoms): 226 to 391 s each on 16 vCPUs (AMD EPYC).", "optB88-vdW single point on a slab in our DFT code, with a search for lower electronic states, 6 runs (100 to 180 atoms): 54 to 111 s each on 16 vCPUs (AMD EPYC).", "RPBE single point on a slab in our DFT code, with a search for lower electronic states, 6 runs (100 to 180 atoms): 42 to 91 s each on 16 vCPUs (AMD EPYC, Intel Xeon)."]}